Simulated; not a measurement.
{"formula": "Tl2Ag(CO3)2", "space_group": "C2/m", "property": "a calculation that gave no result", "of": {"calculation": "a fit to the energies of spin orders", "settings": {"transition": "Néel"}}, "method": {"name": "a fit to the energies of spin orders, for the crystal as relaxed in r²SCAN", "program": "The DFT code for the ground state"}, "notes": ["The remaining notes are on the crystal's structure and ground state.", "r²SCAN can choose the wrong magnetic order, or give one to a crystal that really has none."], "caution": "The crystal's structure or ground state is in some doubt; see the notes after the results.", "structure": {"cell": {"a": 11.335, "b": 5.207, "c": 6.585, "beta": 118.05}, "sites": [["Tl", "4i", 0.1845, 0, 0.7053], ["Ag", "2a", 0, 0, 0], ["C", "4i", 0.4897, 0, 0.7725], ["O", "4i", 0.3873, 0, 0.1639], ["O", "8j", 0.0803, 0.2893, 0.2638]], "relaxed_in": "r²SCAN", "starting_structure": "a calculated one from the Alexandria database"}, "ground_state": {"method": "r²SCAN", "program": "dft", "energy_above_hull_meV_per_atom": 26, "magnetic_order": "antiferromagnetic"}, "notes_on_the_results": {"notes": ["The calculation in r²SCAN gave no ordering temperature. The couplings were to be fitted to the energies of collinear orders. 10 runs were made, in cells of up to 22 atoms, of which 8 are left out, for moments that changed their sizes or directions. The k-meshes have 60 points. That leaves too few to fix the couplings, so there are no values. Spins that turn over or change size with their order don't follow a Heisenberg model.", "The remaining notes are on the crystal's structure and ground state.", "In r²SCAN, a gap as narrow as this crystal's is often half the real one, or less."]}, "run_times": {"this_calculation": ["r²SCAN single point, 18 runs (22 atoms, spin-polarised): from 5 s (64 k-points) to 29 s (60 k-points) on 16 vCPUs, summing to 3.9 min."]}}